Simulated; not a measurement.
{"formula": "Ag2As3Se6", "space_group": "C2/m", "property": "orbital make-up of the electronic states", "method": {"name": "r²SCAN, with Löwdin's projections of the states", "program": "our DFT code", "known_error": "In our tests on 61 crystals, our DFT code and VASP agreed within 0.05 eV on a centre and 1 point on a share nine times in ten, but another choice of orbitals often changes a share by 10 to 60% of itself, and typically moves a centre by 0.1 eV, or by 0.3 for an early metal's d and 0.7 for a metal's p."}, "notes": ["Our DFT code projects the states on free atoms' orbitals, made orthogonal by Löwdin's method, and our own script averages over energy, so counts and shares are approximate.", "A shell's centre is the mean energy of the middle 80% of its filled states, over all its element's atoms, and its marks are the means around their 10% and 90% points. Its count includes its share of the bonds, so a formally empty shell has one too.", "Energies are from the Fermi level, and states are counted down to −12 eV, or −17 for As 4s, As 4p and Se 4p. A shell may have gaps between its marks, so its centre is a mean and needn't be a level. Weight in a distant band can pull a mark far out, and the centre too.", "Densities of states are of both spins, and are converged to about 5%, except beside narrow peaks and in dips. Those at the Fermi level are averaged over about 0.1 eV, so beside a steep edge they take in its tail.", "The rest of the states lies in shells that aren't named, such as most elements' outer s, or in no orbital, as between the atoms. Most metals' empty p shells aren't projected on, so their neighbours' counts and shares take in part of that weight.", "These states are calculated without spin–orbit coupling, which would split Se 4p."], "structure": {"cell": {"a": 6.598, "b": 11.46, "c": 6.927, "beta": 109.12}, "sites": [["Ag", "4g", 0, 0.1645, 0], ["As", "2c", 0, 0, 0.5], ["As", "4h", 0, 0.3292, 0.5], ["Se", "4i", 0.25, 0, 0.2605], ["Se", "8j", 0.2462, 0.1682, 0.7362]], "relaxed_in": "r²SCAN", "starting_structure": "a calculated one from the Alexandria database"}, "values": {"filled_shells": {"Ag 4d": {"electrons_per_atom": 9.8, "centre_eV": -4.01, "lower_mark_eV": -5.0, "upper_mark_eV": -2.5}, "As 4s": {"electrons_per_atom": 1.9, "centre_eV": -10.47, "lower_mark_eV": -14.7, "upper_mark_eV": -2.3}, "As 4p": {"electrons_per_atom": 2.7, "centre_eV": null, "lower_mark_eV": null, "upper_mark_eV": -2.0}, "Se 4p": {"electrons_per_atom": 4.4, "centre_eV": -3.04, "lower_mark_eV": -6.4, "upper_mark_eV": -0.7}}, "states_at_the_fermi_level_per_eV_per_atom": 0.36, "mean_states_per_eV_per_atom_in_ranges_from_the_fermi_level": {"−1.5 to 0 eV": 0.55, "−0.3 to 0 eV": 0.38, "0 to 0.3 eV": 0.3, "0 to 1.5 eV": 0.15}, "shares_at_the_fermi_level_percent": {"Se 4p": 72, "As 4s": 13, "Ag 4d": 9, "As 4p": 3, "the rest": 3}, "states_at_the_fermi_level_per_eV_per_atom_of_its_element": {"Ag 4d": 0.17, "As 4s": 0.17, "As 4p": 0.044, "Se 4p": 0.47}}, "ground_state": {"method": "r²SCAN", "program": "our DFT code", "energy_above_hull_meV_per_atom": 62, "magnetic_order": "none"}, "notes_on_the_results": {"notes": ["Part of As 4p lies far down, among the s bands, which pull its lower mark down to −11.3 eV, and can pull its centre too, which comes out at −4.64 eV, so neither is given as a value.", "Within 1.5 eV of the Fermi level the density of states, per eV and atom and averaged over about 0.1 eV, is highest (0.71) at −0.75 eV. Unaveraged, it is under 0.002, as in a gap or a very light band, from about +0.34 to +0.79 eV."]}, "run_times": {"this_property": ["Our DFT code, r²SCAN single point with density of states (11 atoms, 294 k-points, 1,440-point k-mesh for the density of states): 60 s on 16 vCPUs (AMD EPYC)."]}}